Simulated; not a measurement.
{"series": "Knocking O, kicked with any ligands of its own, off a rearranged form of amorphous SiO₂ with free OH, along the normal, after a modification (added HCl)", "what_changes": "the coverage, and with it the site", "about": "These values are gathered from the members' own records, and the series may have further members that aren't given here. A pair of members is compared in the methods that have both. The methods disagree on it if two put it in opposite orders, each by more than any stated margin, and it's otherwise too close to tell if one is within that margin. Signs are counted likewise. A percentage is null where the mean size is within the margin. Agreement between methods doesn't show that they're right.", "quantities": [{"quantity": "the least kick that takes it off, in eV", "methods_and_checks": ["Molecular dynamics in r²SCAN in VASP, on few k-points, with each threshold found to within 3%. Where surfaces are compared, each has one site, chosen for its few bonds to the host, and beside a foreign atom if any is. It needn't be the easiest site. A group's atoms all get the same velocity, and the threshold for a recoil of just one of them could be quite different. A sample was searched again in other functionals. Three thresholds in r²SCAN were checked against electron-beam damage. A threshold's largest part is the energy to free an atom, which was checked by 24 elements' cohesive energies, without zero-point or spin–orbit terms. In r²SCAN those are a mean of 0.36 eV (6%) off, and the differences between elements 0.51 eV (25%), of which 94% have the right sign. The three thresholds meet the marks that were set beforehand, and those differences miss theirs, of 20%. Neither check has a surface of this sort, so it's unchecked."], "members": [{"member": "4 in the cell, or 2.8 per nm²: H₂O from atom 82, with 0 bonds to the rest", "r²SCAN": 1.02}, {"member": "8 in the cell, or 5.5 per nm²: H₃O from atom 99, with 0 bonds to the rest", "note": "H₂O leaves. A weaker kick tears the group apart, so this doesn't show how strongly its leading atom is held. Its own record lists doubts.", "r²SCAN": 3.09}]}, {"quantity": "the frozen removal energy, in eV", "methods_and_checks": ["In VASP, on few k-points. The energy to take the kicked atoms far away with every atom frozen, theirs and the slab's, as single points on the r²SCAN structure. The slab and the free atoms are each neutral, and each the lowest that a few starting spins led to. The other methods start from r²SCAN's electronic states, and only rVV10 has long-range dispersion. Nothing relaxes, so it's more than a desorption energy. It can't be measured."], "members": [{"member": "4 in the cell, or 2.8 per nm²: H₂O from atom 82, with 0 bonds to the rest", "r²SCAN": 1.0, "r²SCAN+rVV10": 1.1, "PBEsol": 1.07, "RPBE": 0.59, "HSE06": 0.89}, {"member": "8 in the cell, or 5.5 per nm²: H₃O from atom 99, with 0 bonds to the rest", "note": "Its own record lists doubts.", "r²SCAN": 6.49, "r²SCAN+rVV10": 6.61, "PBEsol": 6.36, "RPBE": 5.69, "HSE06": 6.59}], "agreement": {"margin": 0.1, "all methods": {"on_each_member's_sign": {"agree": 2, "disagree": 0}, "on_each_pair's_order": {"agree": 1, "disagree": 0}}, "r²SCAN+rVV10 against r²SCAN": {"on_each_member's_sign": {"agree": 2, "disagree": 0}, "on_each_pair's_order": {"agree": 1, "disagree": 0}, "mean_difference": 0.11, "mean_absolute_difference_as_percent_of_the_mean_size": 2.9, "mean_absolute_difference_in_changes_between_members_as_percent_of_their_mean_size": 0.4}, "PBEsol against r²SCAN": {"on_each_member's_sign": {"agree": 2, "disagree": 0}, "on_each_pair's_order": {"agree": 1, "disagree": 0}, "mean_difference": -0.03, "mean_absolute_difference_as_percent_of_the_mean_size": 2.7, "mean_absolute_difference_in_changes_between_members_as_percent_of_their_mean_size": 3.6}, "RPBE against r²SCAN": {"on_each_member's_sign": {"agree": 2, "disagree": 0}, "on_each_pair's_order": {"agree": 1, "disagree": 0}, "mean_difference": -0.605, "mean_absolute_difference_as_percent_of_the_mean_size": 16.2, "mean_absolute_difference_in_changes_between_members_as_percent_of_their_mean_size": 7.1}, "HSE06 against r²SCAN": {"on_each_member's_sign": {"agree": 2, "disagree": 0}, "on_each_pair's_order": {"agree": 1, "disagree": 0}, "mean_difference": -0.005, "mean_absolute_difference_as_percent_of_the_mean_size": 2.8, "mean_absolute_difference_in_changes_between_members_as_percent_of_their_mean_size": 3.8}}}]}